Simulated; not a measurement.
{"formula": "Y5Pt2In", "space_group": "I4/mcm", "property": "magnetic ground state among collinear orders", "method": {"name": "r²SCAN", "program": "dft", "known_error": "On metals with no moment on V to Ni or in an f shell in our tests, it told rightly whether a magnet has a net moment or is an antiferromagnet in 4 of 7, gave moments to 7 of 18 that have no magnetic order, and made weak magnets' moments several times too large. Its competing phases and elements may have used any of our builds. Put on one zero, their energies agreed within 0.13 meV per atom in nine of ten, but about one magnetic run in fifty ended in another state."}, "notes": ["The moments are spins alone, and a site's is that within a sphere whose radius is about 0.4 of its atom's shortest bond.", "A label such as Y2 counts that element's sites, in the structure's order.", "The values with spin–orbit coupling rest on a further run, with no atom moved and the spins started along c. All the others leave it out."], "caution": "Some of these results are doubtful; see the notes after them.", "values": {"magnetic_order": "ferromagnetic", "kind_of_order_is_decided_in_this_method": true, "net_moment_μB_per_formula_unit": 0.58, "magnetisation_T": 0.032, "site_moments_μB": {"Y2": 0.04, "In": 0.03}, "spin_polarisation_at_fermi_level_percent": -2, "with_spin_orbit": {"net_spin_moment_μB_per_formula_unit": 0.6}, "without_it_on_the_same_k_points": {"net_spin_moment_μB_per_formula_unit": 0.6}, "list_of_orders": [{"order": "parallel spins", "energy_meV_per_magnetic_atom": 0}, {"order": "no moments", "energy_meV_per_magnetic_atom": 7.2}]}, "structure": {"cell": {"a": 7.854, "c": 13.515}, "sites": [["Y", "4c", 0, 0, 0], ["Y", "16l", 0.1597, 0.6597, 0.1367], ["Pt", "8h", 0.3637, 0.8637, 0], ["In", "4a", 0, 0, 0.25]], "relaxed_in": "r²SCAN", "starting_structure": "a calculated one from the Alexandria database"}, "ground_state": {"method": "r²SCAN", "program": "dft", "energy_above_hull_meV_per_atom": 4}, "notes_on_the_results": {"notes": ["By their coarse meshes of k-points, the list's energies can be several meV off.", "The polarisation is averaged over about 0.1 eV, and is negative since it favours the minority spin.", "DFT often gives a metal weak moments that the real one lacks, so this one's may not be real.", "This is the lowest state found from eight collinear starts. The list's distances and energies, per magnetic atom, are from rougher runs with fewer k-points, on the structure relaxed from parallel spins. With the full k-points, and relaxed only where that promised a gain, the best other state lies 8.2 meV per magnetic atom higher. Most of the moment lies outside the spheres of the atoms that count as magnetic, so these energies aren't couplings between those atoms' spins. The atoms that count as magnetic here are 4/5 of the Y."]}}